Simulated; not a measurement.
{"formula": "C20H14MnO10", "space_group": "P-1", "property": "magnetic ordering temperature, exchange couplings and magnons", "method": {"name": "r²SCAN+rVV10 fit to collinear orders' energies, with a classical Monte Carlo", "program": "The DFT code and UppASD 6.0.2", "known_error": "On insulators in our tests, it came within a quarter of the measured ordering temperature for 8 of 17, and was mostly too high."}, "notes": ["These values belong to the calculated collinear order, which may well not be the real one, and another order would have others.", "The couplings are from the energies of collinear orders, with the relaxed crystal held. 14 runs were made, in cells of up to 90 atoms. The k-meshes have 24 to 36 points.", "The model leaves out anisotropy, which can hold a collinear order against a small gain.", "The Curie–Weiss temperature is much rougher than an ordering temperature, and can have the wrong sign where couplings compete.", "A coupling's neighbours are the number of such pairs that an atom of its first site has, on average.", "With the same couplings, quantum spins S would have mean-field and Curie–Weiss temperatures (S + 1)/S times as large as these classical ones.", "For Cr, Mn, Fe and Ni, r²SCAN's couplings are about 1.2 to 2.2 times too strong (judging by Alaei et al., arXiv:2504.15764). Classical spins order too low, which partly hides that in the temperature.", "The remaining notes are on the crystal's structure and ground state.", "Without a U, the gap in r²SCAN+rVV10 of a compound with moments on an open d shell can be several times too narrow.", "r²SCAN+rVV10 can choose the wrong magnetic order, or give one to a crystal that really has none."], "caution": "Some of these results are doubtful; see the notes after them.", "structure": {"cell": {"a": 6.58, "b": 6.721, "c": 10.326, "alpha": 94.7, "beta": 90.73, "gamma": 112.52}, "sites": [["Mn", "1a", 0, 0, 0], ["H", "2i", 0.1253, 0.6791, 0.9226], ["H", "2i", 0.1321, 0.4198, 0.0755], ["H", "2i", 0.0893, 0.6876, 0.4589], ["H", "2i", 0.1655, 0.6853, 0.6962], ["H", "2i", 0.1567, 0.1937, 0.3752], ["H", "2i", 0.2233, 0.7068, 0.233], ["H", "2i", 0.4573, 0.2514, 0.2225], ["C", "2i", 0.2274, 0.1916, 0.756], ["C", "2i", 0.2519, 0.7105, 0.4969], ["C", "2i", 0.2951, 0.71, 0.628], ["C", "2i", 0.3222, 0.2228, 0.4105], ["C", "2i", 0.3684, 0.2246, 0.5421], ["C", "2i", 0.3863, 0.7339, 0.2727], ["C", "2i", 0.4201, 0.7414, 0.409], ["C", "2i", 0.4459, 0.2379, 0.8092], ["C", "2i", 0.4898, 0.2481, 0.953], ["C", "2i", 0.4918, 0.2561, 0.326], ["O", "2i", 0.007, 0.2975, 0.1055], ["O", "2i", 0.0585, 0.1542, 0.8161], ["O", "2i", 0.2, 0.1904, 0.6243], ["O", "2i", 0.3232, 0.6242, 0.0015], ["O", "2i", 0.3422, 0.1273, 0.02]], "relaxed_in": "r²SCAN+rVV10", "starting_structure": "a measured one from the Crystallography Open Database"}, "values": {"curie_temperature_K": null, "mean_field_temperature_K": null, "curie_weiss_temperature_K": -1.2, "model_keeps_the_order": false, "magnon_bandwidth_meV": null, "mean_spins_with_what_they_induce_μB": {"Mn": 5.0}, "chief_couplings": [{"pair": "Mn–Mn", "distance_Å": 6.58, "neighbours": 2, "J_meV": -0.01}, {"pair": "Mn–Mn", "distance_Å": 7.39, "neighbours": 2, "J_meV": -0.15}]}, "ground_state": {"method": "r²SCAN+rVV10", "program": "dft", "energy_above_hull_meV_per_atom": 192, "magnetic_order": "ferromagnetic", "kind_of_order_is_decided_in_this_method": false}, "notes_on_the_results": {"notes": ["They are fitted to E = −Σ J e·e over pairs of unit vectors, so a positive J favours parallel spins. There are 4 couplings, out to 10.3 Å, which take in those of longer bonds. Of the couplings, 2 are too small to tell from none, and taken as none. The fit misses the energies by 0.02 meV per spin, where those energies span 0.34 meV per spin. One of the orders lies 0.32 meV per spin below the calculated order.", "All of one atom's couplings add up to: Mn −0.32 meV.", "Cooled in UppASD, the model ends in a spiral or canted state, 0.32 meV per spin below this order. In that state the Mn–Mn pairs at 6.58 Å that are parallel in this order have a mean cosine of −1.00, and the Mn–Mn pairs at 7.39 Å that are parallel in this order have a mean cosine of −1.00.", "In a classical Monte Carlo (UppASD) the cooled state orders at 0.32 K, against 1.2 K in mean field. Since that state isn't the collinear order that was calculated, neither of its temperatures is given as a value. In one direction its order has next to no stiffness, since its layers or chains are hardly coupled or since couplings cancel, and a lone layer or chain of such spins never quite orders. So the Monte Carlo's figure is only an estimate: the temperature at which the order spreads across the finite sample that was simulated, or across one of its layers. Whether and where the real crystal orders would depend on its anisotropy and on quantum fluctuations, which are left out.", "The remaining notes are on the crystal's structure and ground state.", "Its volume ends 6% smaller than in the measured structure from which it began. The calculation leaves out thermal and zero-point expansion.", "The magnetic order is undecided, since the lowest states are too close to rank with confidence.", "The gap depends on the order: in r²SCAN+rVV10 and on the same k-points, another state, with opposed spins and no net moment, has a gap that is 0.06 eV wider."]}, "run_times": {"this_property": ["r²SCAN+rVV10 single point, 14 runs (90 atoms, spin-polarised): from 29 s (24 k-points) to 67 s (36 k-points) on 16 vCPUs (Intel Xeon), summing to 9.8 min.", "UppASD, classical Heisenberg Monte Carlo temperature scan with the model's ground state (1 spin and 2 couplings per cell, supercells of some thousands of spins): 53 s on 16 vCPUs (AMD EPYC).", "Together these used 2.9 vCPU-hours."]}}